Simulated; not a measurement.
{"formula": "Rb3H2(BH4)", "space_group": "Cmc2_1", "property": "effective masses", "method": {"name": "r²SCAN without spin–orbit coupling or phonons, as the bare bands' conductivity masses, averaged over each edge's carriers at 300 K", "program": "The DFT code and BoltzTraP2 26.3.1", "known_error": "We have no test on bands as narrow as its holes', whose masses depend strongly on the functional, and whose real carriers often hop as small polarons, while in our tests the electrons' masses of 12 semiconductors were 8% off HSE06's."}, "notes": ["A carrier's mass is the harmonic mean over directions.", "The distance to the next band is the least at one k-point, among the states within 0.1 eV of the edge.", "Coordinates of k are in the reciprocal axes of the conventional cell.", "The remaining notes are on the crystal's structure and ground state.", "The gap in r²SCAN is typically 20 to 30% too narrow, by our tests."], "values": {"electron_mass_mₑ": 1.3, "electron_masses_by_direction_mₑ": {"along a": 0.98, "along c": 1.0, "along b": 3.1}, "electron_density_of_states_mass_mₑ": 2.1, "effective_density_of_conduction_states_at_300_K_per_cm3": 7.5e+19, "conduction_bottom_at": "near k = (0, 0.64, 0)", "distance_to_the_next_conduction_band_eV": 0.32, "hole_mass_mₑ": 4.1, "hole_masses_by_direction_mₑ": {"along c": 2.9, "along a": 3.6, "along b": 10}, "hole_density_of_states_mass_mₑ": 4.8, "effective_density_of_valence_states_at_300_K_per_cm3": 2.7e+20, "valence_top_at": "Γ", "distance_to_the_next_valence_band_eV": 0.01}, "structure": {"cell": {"a": 12.436, "b": 8.317, "c": 7.564}, "sites": [["Rb", "4a", 0, 0.0211, 0], ["Rb", "8b", 0.1844, 0.413, 0.4262], ["B", "4a", 0, 0.335, 0.7619], ["H", "4a", 0, 0.3615, 0.9207], ["H", "4a", 0, 0.4628, 0.6814], ["H", "8b", 0.0807, 0.2571, 0.7251], ["H", "8b", 0.1675, 0.1152, 0.2421]], "relaxed_in": "r²SCAN", "starting_structure": "a calculated one from the Alexandria database"}, "ground_state": {"method": "r²SCAN", "program": "dft", "energy_above_hull_meV_per_atom": 26, "magnetic_order": "none"}, "run_times": {"this_property": ["r²SCAN single point with band energies, 5 runs (20 atoms, 3×3×3 k-mesh): from 9 s (bands at 32 k-points) to 30 s (bands at 320 k-points) on 16 vCPUs (Intel Xeon), summing to 1.9 min.", "BoltzTraP2, band interpolation and Boltzmann transport (20 atoms, 7 bands, 446 irreducible k-points): 4 s on 4 vCPUs (AMD EPYC).", "Together these used 31 vCPU-minutes."]}}